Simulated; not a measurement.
{"formula": "MnGe", "space_group": "P6_3/mmc", "property": "relaxed structure and formation energy", "method": {"name": "r²SCAN", "program": "dft", "known_error": "On magnetic metals in our tests, it missed measured formation enthalpies by 0.08 eV per atom and volumes by 2% on average. Its competing phases and elements may have used any of our builds. Put on one zero, their energies agreed within 0.13 meV per atom in nine of ten, but about one magnetic run in fifty ended in another state."}, "notes": ["A learned potential took the relaxation's first steps, and DFT finished it. No distortion of lower symmetry was looked for, except any that an order of spins or orbitals brings, so the crystal may be unstable against one.", "The hull is built from a list of measured and predicted phases of these elements, in the same method. Most of those were relaxed by a learned potential and then loosely by DFT, which in a few left the potential's cell as it was.", "In our tests the cohesive energies of 22 transition metals missed by 0.4 eV per atom on average, and a compound carries its elements' errors in proportion.", "The states at the Fermi level are averaged over about 0.1 eV.", "The formation energy is relative to antiferromagnetic δ-Mn (lower in r²SCAN than its usual form) and diamond Ge.", "r²SCAN can give a metal moments that are too large, or that the real one lacks, and can choose the wrong order.", "r²SCAN's large moments on Mn made several metals' volumes over 5% too large in our tests."], "values": {"formation_energy_eV_per_atom": -0.124, "energy_above_hull_meV_per_atom": 30, "cohesive_energy_eV_per_atom": 3.68, "band_gap_eV": 0.0, "states_at_fermi_level_per_eV_per_atom": 0.27, "unenhanced_sommerfeld_coefficient_mJ_per_K2_per_mol_of_atoms": 0.63, "density_g_per_cm3": 6.51, "volume_Å3_per_atom": 16.28, "magnetic_order": "ferromagnetic", "kind_of_order_is_decided_in_this_method": true, "net_moment_μB_per_formula_unit": 3.06, "dimensions_of_bonding": 3, "is_polar": false, "nearest_neighbours_Å": {"Mn–Ge": 2.53}, "neighbours": {"Mn": "6 Ge at 2.53 Å and 2 Mn at 2.92 Å", "Ge": "6 Mn at 2.53 Å [distorted trigonal prism]"}, "shortest_distances_of_other_pairs_Å": {"Ge–Ge": 3.58}, "lowest_mixture_of_other_formulas": [{"formula": "Mn5Ge3", "space_group": "P6_3/mcm", "share_of_atoms": 0.8, "formation_energy_eV_per_atom": -0.193, "structure_is_from": "the Materials Project"}, {"formula": "Ge", "share_of_atoms": 0.2}], "energy_above_that_mixture_meV_per_atom": 30}, "measured": ["Measured on MnGe (P213): Sommerfeld coefficient 8 mJ/(K² mol of atoms).", "Measured on MnGe (P213): band gap 0 eV (a metal, no gap).", "Measured on MnGe (cubic B20 (FeSi type), P213): saturation moment per atom 1 μB (ceramic, high-field magnetisation).", "Measured on MnGe (B20, P213): saturation moment per atom 0.95 μB (in a saturating field, 5 K, approximate; field-induced technical saturation above about 13 T, helimagnet, magnetization curves)."], "structure": {"cell": {"a": 3.59, "c": 5.834}, "sites": [["Mn", "2a", 0, 0, 0], ["Ge", "2c", "1/3", "2/3", 0.25]], "relaxed_in": "r²SCAN", "before_relaxation": {"source": "a calculated one from the Open Quantum Materials Database", "space_group": "Pnma", "cell": {"a": 5.598, "b": 3.315, "c": 6.357}, "sites": [["Mn", "4c", 0.0049, 0.25, 0.1979], ["Ge", "4c", 0.1917, 0.25, 0.5676]]}}, "notes_on_the_results": {"notes": ["The crystal's relaxation began in space group Pnma with 8 atoms in the primitive cell, and ended within 0.03 Å of the higher symmetry of space group P6_3/mmc.", "Another structure of this formula, one built by analogy with a form of FeGe, in space group P6/mmm, lies 26 meV per atom above the crystal."]}, "run_times": {"relaxation_and_ground_state": ["The learned potential PET-OMat, first guess at the structure, which DFT may not use (8 atoms): 10 s on 4 vCPUs (AMD EPYC).", "r²SCAN single point, 12 runs (8 atoms, spin-polarised): from 7 s (72 k-points) to 49 s (350 k-points, light settings) on 4 vCPUs (Intel Xeon), summing to 5.7 min.", "r²SCAN single point, 17 runs (spin-polarised): from 5 s (8 atoms, 350 k-points, light settings) to 51 s (16 atoms, 336 k-points) on 16 vCPUs, summing to 4.6 min.", "r²SCAN relaxation, 10 runs (spin-polarised): from 7 s (8 atoms, 300 k-points, 6 steps) to 45 s (8 atoms, 300 k-points, 10 steps) on 16 vCPUs, summing to 3.7 min.", "r²SCAN single point with band energies (4 atoms, 3,456 k-points, bands at 517 k-points, spin-polarised): 28 s on 16 vCPUs (Intel Xeon).", "Together these used 2.7 vCPU-hours."]}}